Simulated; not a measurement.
{"formula": "YAl3", "space_group": "P6_3/mmc", "property": "relaxed structure and ground state", "method": {"name": "BEEF-vdW", "program": "VASP 6.6.1", "in_general": "The crystal is relaxed with density functional theory in VASP, a plane-wave PAW code, using BEEF-vdW, a nonlocal van der Waals functional that was trained on molecules, solids and surfaces, with spin. DFT starts from a learned potential's guess (PET-MAD or PET-OMat) where that lies near the starting structure, and from the starting structure too where the guess goes far. A few collinear magnetic orders are tried wherever a moment survives, and the relaxation keeps the starting symmetry unless such an order lowers it. All this is at 0 K, for perfectly ordered crystals, without zero-point energy, spin–orbit coupling or a Hubbard U. VASP gives the energies, forces and stresses, and our own optimiser moves the atoms and the cell, with the stress corrected for the finite cutoff."}, "values": {"volume_Å3_per_atom": 19.64, "density_g_per_cm3": 3.59, "formation_energy_eV_per_atom": -0.443, "band_gap_eV": 0.0, "magnetic_order": "none"}, "structure": {"cell": {"a": 6.303, "c": 4.567}, "sites": [["Y", "2c", "1/3", "2/3", 0.25], ["Al", "6h", 0.8535, 0.707, 0.25]], "relaxed_in": "BEEF-vdW", "starting_structure": "a calculated one from the Materials Project", "before_relaxation": {"space_group": "P6_3/mmc", "cell": {"a": 6.266, "c": 4.595}, "sites": [["Y", "2c", "1/3", "2/3", 0.25], ["Al", "6h", 0.8548, 0.7096, 0.25]]}}, "notes_on_the_results": {"notes": ["Relaxed YAl₃: space group P6_3/mmc, 8 atoms in the primitive cell, 19.64 Å³ per atom, 3.59 g/cm³", "Neighbours: Y has 12 Al (6 at 3.06 and 6 at 3.16 Å) [anticuboctahedron]. Al has 6 Al (2 at 2.77 and 4 at 2.79 Å) and 4 Y (2 at 3.06 and 2 at 3.16 Å).", "Formation energy: −0.443 eV per atom, from hcp Y (space group P6_3/mmc) and fcc Al (space group Fm-3m).", "Magnetism: no moments survive from a start with parallel spins.", "Band gap (BEEF-vdW): none, so it is a metal. The density of states at the Fermi level, averaged over about 0.1 eV, is 0.33 per eV per atom."]}, "run_times": {"this_calculation": ["VASP, BEEF-vdW single point, 2 runs (8 atoms): 39 s (36 k-points, spin-polarised, light settings) and 40 s (441 k-points) on 16 vCPUs.", "The learned potential PET-OMat, finite-difference Hessian to precondition DFT's relaxation, 2 runs (8 atoms): 11 s each on 4 vCPUs (AMD EPYC).", "VASP, BEEF-vdW relaxation, 2 runs (8 atoms, 4 steps): 1.8 min (175 k-points) and 2.8 min (441 k-points) on 16 vCPUs (AMD EPYC).", "VASP, BEEF-vdW single point with band energies (8 atoms, 441 k-points, bands at 96 k-points): 89 s on 16 vCPUs (AMD EPYC).", "Together these used 2.0 vCPU-hours."]}}